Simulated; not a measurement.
{"formula": "In3Al2F9", "space_group": "R-3c", "property": "electric field gradients and quadrupole couplings", "method": {"name": "r²SCAN", "program": "dft", "known_error": "In our tests on 74 crystals, 83 quadrupole couplings of various elements lay typically 10% from the measured ones, and within 25% four times in five, though small ones can be far off."}, "notes": ["The gradients are for atoms at rest. Vzz is the tensor's principal value of largest size. A coupling is the size of eQVzz/h, for the isotope's tabulated quadrupole moment Q (Stone, IAEA, INDC(NDS)-0833, 2021). A site's number counts its element's sites in the structure's order.", "Spin–orbit coupling is left out, which can move the gradients at and beside In. In our tests it moved some heavy elements' by next to nothing, and Bi's in Bi₂Se₃ by over half.", "The remaining notes are on the crystal's structure and ground state.", "The gap of a halide in r²SCAN is typically 25 to 35% too narrow, by our tests."], "values": {"sites": {"In": {"Vzz_1e21_V_per_m2": 4.45, "asymmetry": 0.75, "isotope": "115In", "quadrupole_coupling_size_MHz": 83.1, "highest_NQR_line_MHz": 13.2}, "Al": {"Vzz_1e21_V_per_m2": 0.48, "asymmetry": 0.0, "Vzz_axis": "along c", "isotope": "27Al", "quadrupole_coupling_size_MHz": 1.71, "highest_NQR_line_MHz": 0.513}, "F1": {"Vzz_1e21_V_per_m2": -7.26, "asymmetry": 0.29}, "F2": {"Vzz_1e21_V_per_m2": 5.87, "asymmetry": 0.73}}}, "structure": {"cell": {"a": 10.413, "c": 14.195}, "sites": [["In", "18e", 0.3764, 0, 0.25], ["Al", "12c", 0, 0, 0.1564], ["F", "18e", 0.8693, 0, 0.25], ["F", "36f", 0.0105, 0.1516, 0.096]], "relaxed_in": "r²SCAN", "starting_structure": "a calculated one from the Alexandria database"}, "ground_state": {"method": "r²SCAN", "program": "dft", "energy_above_hull_meV_per_atom": 95, "magnetic_order": "none"}, "notes_on_the_results": {"notes": ["By Löwdin's projections, Al's p orbital along the axis of Vzz holds 0.37 electrons, and the two across it 0.39 each on average. These counts move charge from anions to cations, so they compare only between sites with like neighbours, and to about 0.03 electron. In our tests an imbalance of under 0.2 electron followed the gradient poorly."]}, "run_times": {"this_property": ["r²SCAN single point with electric field gradients (28 atoms, 108 k-points): 7 s on 16 vCPUs (AMD EPYC).", "r²SCAN single point (28 atoms, 108 k-points): 11 s on 16 vCPUs (AMD EPYC).", "Together these used 4.8 vCPU-minutes."]}}